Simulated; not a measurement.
{"material": "amorphous SiO₂/largely crystalline HfO₂ with an oxide layer of Pr, at 10.9×10¹⁴ cations/cm²", "family": "thinner and thicker dipole layers between amorphous silica and largely crystalline hafnia", "design": {"dopant": "Pr", "codopant": null, "share": 50, "cations": 12}, "added_cations_1e14_per_cm2": {"Pr": 10.88}, "method": "Learned potentials made this structure. NEP89 quenched the two films, and PET-MAD relaxed them, and then, with every mass set to 25 u, melted the middle of the stack at 5000 K, held it at 3200 K for 4.5 ps, cooled it to 1400 K in 9 ps and then to 100 K, and relaxed it. r²SCAN in our DFT code at 500 eV (PAW, Γ point, dipole correction) then relaxed it for up to 12 steps, towards 0.12 eV/Å. Atoms tagged 0 stayed where the potentials put them, and those tagged 2 moved as one body. The undoped stacks' and crystalline oxides' values were calculated beforehand in our DFT code, with the same PAW files. A threshold shift is the vacuum step of a blank, which is the same stack with a layer of HfO₂, less this stack's. The learned potential is poor for open 4f shells, so it melted La in place of Pr, and only the DFT relaxation tells the two apart. There Pr is trivalent, with its 4f electrons held in the core, so their levels are left out of the gap. The blank's layer has as many cations as this one. What HSE06 adds to the blank is taken from a blank with eight. No cell was tested for whether bonds still join the silica to the hafnia.", "check_against_measurements": "At this dose the method failed its check. With La, Al and Y, mean shifts from the blank were 0.37 V off, where predicting no shift gives 0.29, though the three came out in the measured order. From the stack with no layer, which wasn't the check's zero, they were 0.20 V off. The measured values were interpolated or scaled from other doses, and the other elements and quantities are unchecked at this one. No measured shift was compared for Pr.", "limits": "There is no silicon channel, gate metal or fixed charge, and the layer was put at the interface by hand. The potentials have no explicit long-range electrostatics. PET-MAD's energies favour large dipoles more than r²SCAN's do, so it probably exaggerates differences between layers. The slab's free faces can set its gap. The melt's height is fixed by an assumed volume for each oxide, which the added thickness mostly repeats.", "note": "This is one small glass. Its step scatters from glass to glass by 0.6 to 1.2 V, depending on the layer, so only the mean of many is a prediction. A state's shares are as our DFT code divides it among the atoms, and another division would give other shares.", "caution": "Some of these results are doubtful; see the notes after them.", "zero_of_the_shifts": "The blank only adds HfO₂ to HfO₂, which should shift nothing, yet its vacuum step lies 0.41 ± 0.05 V from that of the stack with no layer, for an unknown cause. So the zero of these shifts is unsure by about that much, and those from the blank were mostly more negative than the measured ones.", "threshold_shift_of_all_cells_V": {"mean": -0.858, "standard_error": 0.08, "cells": 127, "mean_from_the_stack_with_no_layer": -0.445}, "r2SCAN": {"vacuum_step_hafnia_less_silica_eV": 0.793, "slab_gap_eV": 2.929, "highest_filled_state_shares": {"Si": 0.0, "O": 0.94, "Hf": 0.03, "Pr": 0.02}, "lowest_empty_state_shares": {"Si": 0.12, "O": 0.56, "Hf": 0.0, "Pr": 0.32}, "threshold_shift_V": -3.021, "largest_force_left_eV_per_angstrom": 1.313, "dopants": {"Pr": {"effective_coordination_number": 5.61, "oxygen_bond_angstrom": 2.412, "share_of_its_oxygens_on_Si": 0.37, "share_of_its_oxygens_on_Hf": 0.6}}, "Si_O_Si_bridges": 42, "oxygens_on_one_Si": 13, "O_O_bonds": 0}, "structure_from_the_learned_potentials": {"cell_angstrom": [10.5, 10.5, 31.0], "elements": "Si O O O O O O Si O Si O O Si O Si Si O O O O O O O Si O Si Si Si O Si O O Si O Si O O O Si Si O O O O O O Si Si O O O O O O Si Si O O O O O Si Si O O O O Si O Si O Si O Hf Hf O Hf Hf Hf O O Hf Hf O O Hf Hf O Hf O O O O O O O Hf O Hf Hf O O O Hf O O O O O O Hf O O Hf O O O Hf O O O Hf O O O Hf O Hf O O O O O O O Hf Hf O Hf Hf O O O O O O O O O Pr O O O Pr O Pr Pr O Pr Pr Pr O O O O O O O Pr Pr O Pr Pr Pr", "tags": "000101010101000101100110101010011100000101101001111000110010110010111110122221212221221211212122211112212211221111111222222112211121212112212111111111111111111111111111111111", "positions_angstrom": [[4.192, 7.309, 6.288], [10.113, 2.678, 6.964], [5.676, 0.878, 5.166], [6.347, 8.552, 13.207], [7.445, 2.252, 6.672], [6.37, 5.932, 12.205], [2.158, 2.069, 6.443], [5.14, 5.309, 11.397], [2.629, 6.923, 6.061], [7.984, 0.692, 12.802], [1.363, 6.406, 8.389], [2.179, 5.103, 10.626], [7.486, 5.762, 8.623], [6.693, 7.176, 8.51], [5.198, 10.013, 5.985], [8.774, 0.291, 9.811], [8.448, 8.192, 6.422], [7.82, 5.332, 10.136], [3.861, 5.596, 12.385], [10.499, 6.681, 6.021], [5.989, 3.708, 5.298], [2.771, 2.33, 11.166], [8.865, 9.991, 13.507], [3.377, 1.341, 7.238], [3.41, 7.58, 14.238], [1.363, 6.176, 6.761], [9.401, 2.499, 14.453], [5.959, 2.256, 6.048], [9.309, 5.021, 12.352], [1.162, 3.162, 7.124], [6.44, 9.789, 7.006], [8.807, 2.064, 12.963], [1.281, 4.829, 9.361], [10.237, 10.415, 10.269], [8.837, 1.728, 7.269], [5.156, 6.067, 5.929], [8.263, 9.516, 8.825], [6.666, 4.734, 7.668], [5.213, 7.354, 9.126], [10.336, 5.096, 13.67], [4.788, 8.552, 5.382], [4.717, 1.043, 10.896], [4.895, 5.927, 9.884], [4.737, 2.256, 7.148], [7.093, 0.446, 17.188], [1.644, 3.34, 8.68], [6.424, 5.077, 6.074], [5.08, 1.22, 14.289], [10.098, 1.206, 15.107], [5.112, 1.75, 15.793], [9.542, 5.903, 14.789], [8.926, 6.031, 7.939], [8.643, 1.626, 8.876], [3.774, 10.405, 6.654], [4.336, 2.452, 11.696], [9.312, 5.552, 10.823], [4.245, 7.67, 7.886], [7.83, 5.786, 5.574], [5.303, 8.435, 10.301], [1.404, 4.589, 6.438], [1.296, 5.571, 13.16], [10.005, 10.086, 14.807], [8.938, 6.659, 6.429], [8.978, 0.225, 6.657], [7.812, 0.291, 11.187], [2.813, 1.052, 8.736], [10.269, 4.675, 9.858], [3.124, 0.93, 10.33], [2.519, 10.052, 10.833], [2.337, 5.981, 12.007], [5.195, 3.7, 11.164], [8.029, 9.513, 7.214], [6.393, 7.125, 20.441], [9.546, 1.628, 25.407], [4.298, 9.461, 24.306], [0.799, 8.022, 25.83], [6.046, 1.626, 25.408], [7.216, 2.852, 17.269], [9.546, 6.877, 25.406], [4.341, 9.694, 22.234], [2.548, 8.344, 24.014], [7.795, 9.464, 24.309], [2.547, 6.874, 25.403], [4.261, 4.258, 22.134], [0.793, 5.581, 25.773], [0.797, 4.21, 24.304], [9.613, 5.088, 21.3], [7.792, 5.584, 25.78], [2.723, 0.534, 21.614], [9.922, 2.785, 20.984], [7.798, 2.776, 25.833], [9.011, 10.384, 20.094], [6.047, 3.096, 24.018], [3.975, 7.339, 18.887], [7.798, 8.025, 25.834], [4.296, 8.022, 25.832], [7.795, 4.214, 24.307], [5.421, 4.716, 19.86], [7.939, 8.442, 20.448], [6.144, 0.397, 21.746], [7.724, 9.519, 22.2], [2.547, 3.094, 24.012], [4.294, 2.773, 25.832], [4.399, 8.284, 20.542], [7.792, 0.334, 25.782], [9.535, 0.375, 23.822], [4.644, 1.54, 21.078], [3.635, 5.742, 16.999], [0.799, 2.772, 25.831], [2.542, 0.37, 23.821], [2.626, 5.589, 21.704], [7.741, 4.668, 22.046], [4.304, 6.833, 21.922], [4.152, 3.115, 19.887], [5.986, 9.65, 20.066], [10.244, 5.132, 19.43], [0.497, 0.148, 18.203], [0.797, 9.46, 24.305], [9.545, 8.348, 24.018], [6.042, 0.373, 23.822], [0.793, 0.331, 25.775], [4.296, 4.211, 24.305], [2.543, 5.62, 23.82], [9.286, 7.138, 21.063], [4.834, 9.088, 16.73], [6.047, 6.874, 25.406], [6.041, 5.623, 23.82], [5.92, 5.479, 21.622], [2.261, 2.121, 20.608], [1.999, 7.08, 20.548], [4.297, 0.331, 25.777], [5.748, 4.32, 16.165], [6.048, 8.347, 24.018], [2.995, 9.781, 20.032], [9.534, 5.624, 23.821], [9.017, 0.038, 17.936], [9.384, 1.07, 21.717], [9.546, 3.098, 24.018], [2.547, 1.625, 25.405], [2.279, 6.02, 18.466], [4.296, 5.58, 25.776], [1.093, 7.476, 17.769], [5.856, 2.448, 18.678], [0.858, 4.716, 22.21], [8.978, 2.09, 17.98], [3.301, 2.543, 18.096], [6.575, 0.852, 13.607], [0.088, 3.569, 14.175], [4.489, 2.435, 13.314], [0.678, 2.822, 18.91], [2.151, 7.502, 11.556], [9.651, 7.131, 10.809], [1.316, 4.572, 17.322], [3.4, 3.703, 16.116], [0.903, 9.433, 14.521], [7.381, 8.093, 11.457], [4.861, 0.416, 18.072], [4.156, 10.426, 14.185], [7.068, 5.256, 14.562], [0.728, 8.893, 19.764], [0.969, 8.581, 9.971], [0.803, 10.288, 21.894], [8.169, 3.127, 15.275], [2.678, 4.603, 19.906], [7.831, 4.684, 17.793], [7.171, 6.915, 16.065], [9.181, 9.49, 16.071], [7.554, 1.716, 21.896], [9.531, 6.2, 17.343], [5.806, 6.122, 17.894], [8.658, 8.411, 18.546], [2.644, 8.547, 15.91], [4.003, 8.836, 12.536], [6.732, 9.12, 15.496]]}, "structure_after_r2SCAN": {"cell_angstrom": [10.5, 10.5, 31.0], "elements": "Si O O O O O O Si O Si O O Si O Si Si O O O O O O O Si O Si Si Si O Si O O Si O Si O O O Si Si O O O O O O Si Si O O O O O O Si Si O O O O O Si Si O O O O Si O Si O Si O Hf Hf O Hf Hf Hf O O Hf Hf O O Hf Hf O Hf O O O O O O O Hf O Hf Hf O O O Hf O O O O O O Hf O O Hf O O O Hf O O O Hf O O O Hf O Hf O O O O O O O Hf Hf O Hf Hf O O O O O O O O O Pr O O O Pr O Pr Pr O Pr Pr Pr O O O O O O O Pr Pr O Pr Pr Pr", "tags": "000101010101000101100110101010011100000101101001111000110010110010111110122221212221221211212122211112212211221111111222222112211121212112212111111111111111111111111111111111", "positions_angstrom": [[4.192, 7.309, 6.288], [10.113, 2.678, 6.964], [5.676, 0.878, 5.166], [6.282, 8.653, 13.038], [7.445, 2.252, 6.672], [6.367, 5.988, 12.121], [2.158, 2.069, 6.443], [5.184, 5.23, 11.342], [2.629, 6.923, 6.061], [7.958, 0.73, 12.672], [1.363, 6.406, 8.389], [2.066, 5.141, 10.788], [7.486, 5.762, 8.623], [6.693, 7.176, 8.51], [5.198, 10.013, 5.985], [8.766, 0.295, 9.801], [8.448, 8.192, 6.422], [7.822, 5.336, 10.125], [3.902, 5.16, 12.362], [10.499, 6.681, 6.021], [5.989, 3.708, 5.298], [2.82, 2.459, 11.056], [8.861, 9.994, 13.288], [3.377, 1.341, 7.238], [3.142, 7.323, 13.572], [1.363, 6.176, 6.761], [9.4, 2.538, 14.258], [5.959, 2.256, 6.048], [9.307, 5.012, 12.301], [1.162, 3.162, 7.124], [6.44, 9.789, 7.006], [8.824, 2.081, 12.768], [1.32, 4.806, 9.475], [10.194, 10.396, 10.31], [8.837, 1.728, 7.269], [5.156, 6.067, 5.929], [8.263, 9.516, 8.825], [6.666, 4.734, 7.668], [5.213, 7.354, 9.126], [10.364, 5.14, 13.594], [4.788, 8.552, 5.382], [4.671, 1.024, 10.854], [4.871, 5.952, 9.884], [4.737, 2.256, 7.148], [7.148, 0.634, 16.766], [1.644, 3.34, 8.68], [6.424, 5.077, 6.074], [5.036, 1.281, 14.119], [10.033, 1.201, 14.909], [4.984, 1.854, 15.594], [9.504, 5.953, 14.664], [8.926, 6.031, 7.939], [8.643, 1.626, 8.876], [3.774, 10.405, 6.654], [4.398, 2.524, 11.547], [9.334, 5.53, 10.777], [4.245, 7.67, 7.886], [7.83, 5.786, 5.574], [5.356, 8.502, 10.221], [1.404, 4.589, 6.438], [1.264, 5.777, 13.151], [10.059, 10.078, 14.547], [8.938, 6.659, 6.429], [8.978, 0.225, 6.657], [7.709, 0.3, 11.085], [2.813, 1.052, 8.736], [10.244, 4.639, 9.787], [3.06, 0.992, 10.328], [2.408, 10.152, 10.843], [2.55, 6.18, 12.221], [5.416, 3.638, 10.961], [8.029, 9.513, 7.214], [6.391, 7.394, 19.918], [9.596, 1.916, 24.923], [4.348, 9.75, 23.822], [0.849, 8.311, 25.346], [6.097, 1.915, 24.923], [7.266, 3.092, 17.076], [9.596, 7.166, 24.922], [4.4, 9.909, 21.745], [2.598, 8.633, 23.529], [7.846, 9.753, 23.825], [2.597, 7.162, 24.919], [4.33, 4.516, 21.656], [0.844, 5.87, 25.288], [0.847, 4.499, 23.82], [9.702, 5.287, 20.762], [7.842, 5.872, 25.295], [2.764, 0.747, 21.169], [9.962, 3.061, 20.486], [7.848, 3.065, 25.349], [9.118, 10.59, 19.655], [6.097, 3.385, 23.533], [3.806, 7.442, 18.608], [7.848, 8.314, 25.349], [4.346, 8.311, 25.348], [7.845, 4.502, 23.823], [5.461, 4.944, 19.379], [7.964, 8.69, 20.019], [6.2, 0.689, 21.271], [7.752, 9.779, 21.727], [2.597, 3.383, 23.528], [4.345, 3.062, 25.347], [4.495, 8.545, 20.082], [7.842, 0.623, 25.297], [9.585, 0.663, 23.338], [4.625, 1.807, 20.802], [3.451, 6.167, 16.445], [0.849, 3.061, 25.347], [2.592, 0.658, 23.337], [2.648, 5.842, 21.234], [7.804, 4.958, 21.522], [4.319, 7.089, 21.427], [4.199, 3.326, 19.529], [6.035, 9.947, 19.579], [10.434, 5.408, 18.886], [0.549, 0.416, 17.741], [0.847, 9.749, 23.821], [9.596, 8.637, 23.534], [6.092, 0.662, 23.337], [0.844, 0.62, 25.29], [4.347, 4.5, 23.82], [2.594, 5.908, 23.336], [9.286, 7.35, 20.525], [4.837, 9.052, 16.438], [6.097, 7.163, 24.922], [6.091, 5.912, 23.336], [5.965, 5.733, 21.131], [2.265, 2.322, 20.198], [1.762, 7.19, 20.12], [4.347, 0.62, 25.293], [5.679, 4.483, 15.916], [6.098, 8.636, 23.534], [3.044, 10.01, 19.538], [9.584, 5.912, 23.336], [9.074, 0.271, 17.524], [9.459, 1.343, 21.248], [9.596, 3.387, 23.534], [2.597, 1.913, 24.92], [2.095, 6.155, 18.082], [4.346, 5.869, 25.292], [1.072, 7.708, 17.28], [5.933, 2.542, 18.46], [0.895, 4.936, 21.739], [9.018, 2.316, 17.669], [3.376, 2.67, 17.754], [6.58, 0.918, 13.526], [0.116, 3.594, 14.04], [4.512, 2.518, 13.16], [0.779, 2.945, 18.439], [2.516, 7.49, 11.152], [9.664, 7.118, 10.772], [1.452, 4.587, 16.87], [3.394, 3.902, 15.768], [0.96, 9.438, 14.251], [7.428, 8.126, 11.343], [4.851, 0.61, 17.682], [4.145, 10.465, 13.983], [7.126, 5.33, 14.377], [0.764, 9.144, 19.346], [0.934, 8.512, 9.967], [0.845, 10.478, 21.441], [8.153, 3.202, 15.033], [2.738, 4.796, 19.469], [7.785, 4.946, 17.477], [7.189, 7.091, 15.788], [9.228, 9.446, 15.78], [7.636, 1.97, 21.404], [9.375, 6.612, 16.983], [5.628, 6.39, 17.476], [8.66, 8.678, 18.121], [2.733, 8.332, 15.592], [4.042, 8.994, 12.255], [6.798, 9.28, 15.26]]}, "notes_on_the_results": {"known_limit": "Where our DFT code holds a lanthanide's 4f shell in the core, it uses pslibrary's PAW files with an added f projector. That projector was set by agreement with VASP, so a repeat in VASP isn't wholly independent. "}, "run_times": ["melt and quench of 2 cells with the learned potential PET-MAD, 64 runs (174 atoms): 2,315 to 6,805 s each on 4 vCPUs (AMD EPYC, Intel Xeon).", "r²SCAN relaxation in our DFT code, 128 runs (174 atoms): 188 to 1,014 s each on 16 vCPUs (AMD EPYC, Intel Xeon).", "HSE06 single point in our DFT code, 4 runs (174 atoms): 614 to 946 s each on 16 vCPUs (AMD EPYC, Intel Xeon)."]}